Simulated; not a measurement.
{"formula": "RbSbTe2", "space_group": "R-3m", "property": "effective masses", "method": {"name": "r²SCAN+rVV10 without spin–orbit coupling or phonons, as the bare bands' conductivity masses, averaged over each edge's carriers at 300 K", "program": "The DFT code and BoltzTraP2 26.3.1", "known_error": "In our tests against HSE06 with spin–orbit coupling, r²SCAN's mean masses were 8% off for the electrons of 12 semiconductors and 13% off for the holes of nine, which were mostly too light."}, "notes": ["A carrier's mass is the harmonic mean over directions.", "The distance to the next band is the least at one k-point, among the states within 0.1 eV of the edge.", "Spin–orbit coupling on its heavy atoms can change the masses markedly.", "Coordinates of k are in the reciprocal axes of the conventional cell.", "The remaining notes are on the crystal's structure and ground state.", "Without spin–orbit coupling, a narrow gap in r²SCAN+rVV10 of a compound of Sb, Te, Hg or Tl can be too wide as well as too narrow.", "With spin–orbit coupling a gap in r²SCAN+rVV10 is usually too narrow, so it needn't be nearer the real one than the gap without."], "values": {"electron_mass_mₑ": 0.18, "electron_masses_by_direction_mₑ": {"in the ab plane": 0.13, "along c": 1.1}, "electron_density_of_states_mass_mₑ": 0.24, "effective_density_of_conduction_states_at_300_K_per_cm3": 3e+18, "conduction_bottom_at": "zone-boundary point k = (0, 0, 1.5)", "distance_to_the_next_conduction_band_eV": 0.74, "hole_mass_mₑ": 0.95, "hole_masses_by_direction_mₑ": {"in the ab plane": 0.65, "along c": 12}, "hole_density_of_states_mass_mₑ": 8.1, "effective_density_of_valence_states_at_300_K_per_cm3": 5.7e+20, "valence_top_at": "near k = (0.07, 0.14, 0.72)", "distance_to_the_next_valence_band_eV": 0.47}, "structure": {"cell": {"a": 4.47, "c": 25.549}, "sites": [["Rb", "3a", 0, 0, 0], ["Sb", "3b", 0, 0, 0.5], ["Te", "6c", 0, 0, 0.2335]], "relaxed_in": "r²SCAN+rVV10", "starting_structure": "a calculated one, made by putting other elements into a structure from the Materials Project or the Crystallography Open Database and relaxing it with the learned potential PET-OMat"}, "ground_state": {"method": "r²SCAN+rVV10", "program": "dft", "energy_above_hull_meV_per_atom": 0, "magnetic_order": "none"}, "run_times": {"this_property": ["r²SCAN+rVV10 single point with band energies, 2 runs (4 atoms, 196 k-points): 8 s (bands at 1 k-point) and 16 s (bands at 49 k-points) on 4 vCPUs (Intel Xeon).", "r²SCAN+rVV10 single point with band energies, 5 runs (4 atoms, 196 k-points): from 4 s (bands at 262 k-points) to 14 s (bands at 267 k-points) on 16 vCPUs, summing to 43 s.", "BoltzTraP2, band interpolation and Boltzmann transport (4 atoms, 2 bands, 799 irreducible k-points): 36 s on 4 vCPUs (AMD EPYC).", "Together these used 15 vCPU-minutes."]}}